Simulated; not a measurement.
{"formula": "Cu2Au4AlSn", "space_group": "R-3m", "property": "Mössbauer parameters", "of": {"nucleus": "197Au"}, "method": {"name": "r²SCAN", "program": "dft", "known_error": "Those of linear gold(I) were 11 to 38% too small, and those of square-planar gold(III) up to 1.9 mm/s off, most of all where the measured one is near zero."}, "notes": ["Spin–orbit coupling is left out, which can move the gradients at and beside Au and Sn. In our tests it moved some heavy elements' by next to nothing, and Bi's in Bi₂Se₃ by over half.", "The line was fitted to shifts from −1.47 to +2.45 mm/s, so one outside that range may be further off."], "caution": "Some of these results are doubtful; see the notes after them.", "values": {"sites": {"Au1": {"isomer_shift_mm_per_s": null, "quadrupole_splitting_mm_per_s": 0.74, "Vzz_1e21_V_per_m2": 6.99, "asymmetry": 0, "Vzz_axis": "along c (towards a neighbouring Al)"}, "Au2": {"isomer_shift_mm_per_s": null, "quadrupole_splitting_mm_per_s": 0.24, "Vzz_1e21_V_per_m2": 2.28, "asymmetry": 0, "Vzz_axis": "along c (towards a neighbouring Cu)"}}}, "structure": {"cell": {"a": 4.469, "c": 22.81}, "sites": [["Cu", "6c", 0, 0, 0.2515], ["Au", "6c", 0, 0, 0.1143], ["Au", "6c", 0, 0, 0.3687], ["Al", "3a", 0, 0, 0], ["Sn", "3b", 0, 0, 0.5]], "relaxed_in": "r²SCAN", "starting_structure": "a calculated one from the Alexandria database"}, "ground_state": {"method": "r²SCAN", "program": "dft", "energy_above_hull_meV_per_atom": 71, "magnetic_order": "none"}, "notes_on_the_results": {"notes": ["The parameters are for atoms at rest. Velocities are for the γ ray of 77.3 keV. The splitting has the sign of eQVzz, for the ground level's tabulated quadrupole moment Q of +547 mb (Stone, IAEA, INDC(NDS)-0833, 2021). A site's number counts its element's sites in the structure's order.", "At Au1 the isomer shift comes out as +2.88 mm/s.", "At Au1, a coarser mesh of k-points changes the quadrupole splitting by 0.06 mm/s.", "At Au2 the isomer shift comes out as +1.61 mm/s.", "At Au2, a coarser mesh of k-points changes the quadrupole splitting by 0.03 mm/s.", "By Löwdin's projections in the DFT code, Au1's d orbitals hold 9.69 electrons, and dxy + dx²−y² − (dxz + dyz)/2 − dz² is +0.02, with z along the axis of Vzz; Au2's d orbitals hold 9.69 electrons, and dxy + dx²−y² − (dxz + dyz)/2 − dz² is −0.02, with z along the axis of Vzz. These counts move charge from anions to cations, so they compare only between sites with like neighbours, and to about 0.03 electron. A positive imbalance makes Vzz more positive, but uneven p orbitals, which aren't counted, often outweigh it.", "The isomer shift is against a source in Pt, from the density at the nucleus by a straight line that is fitted to the measured shifts of 12 sites. It misses those by nearly a fifth of their range, so the shift isn't given as a value."]}, "run_times": {"this_property": ["r²SCAN single point with electric field gradients (8 atoms, 2,916 k-points): 66 s on 4 vCPUs (Intel Xeon).", "r²SCAN single point with electric field gradients on a coarser k-mesh as a check (8 atoms, 1,372 k-points): 83 s on 4 vCPUs (Intel Xeon).", "r²SCAN single point (8 atoms, 864 k-points): 28 s on 4 vCPUs (AMD EPYC).", "Together these used 12 vCPU-minutes."]}}